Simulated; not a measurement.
{"material": "amorphous SiO₂/largely crystalline HfO₂ with an oxide layer of 50% Ge and 50% Lu, at 10.9×10¹⁴ cations/cm²", "family": "thinner and thicker dipole layers between amorphous silica and largely crystalline hafnia", "design": {"dopant": "Ge", "codopant": "Lu", "share": 50, "cations": 12}, "added_cations_1e14_per_cm2": {"Ge": 5.44, "Lu": 5.44}, "method": "Learned potentials made this structure. NEP89 quenched the two films, and PET-MAD relaxed them, and then, with every mass set to 25 u, melted the middle of the stack at 5000 K, held it at 3200 K for 4.5 ps, cooled it to 1400 K in 9 ps and then to 100 K, and relaxed it. r²SCAN at 500 eV (PAW, Γ point, dipole correction) then relaxed it for up to 12 steps, towards 0.12 eV/Å. Atoms tagged 0 stayed where the potentials put them, and those tagged 2 moved as one body. The undoped stacks' and crystalline oxides' values were calculated beforehand in the DFT code, with the same PAW files. A threshold shift is the vacuum step of a blank, which is the same stack with a layer of HfO₂, less this stack's. The blank's layer has as many cations as this one. What HSE06 adds to the blank is taken from a blank with eight. No cell was tested for whether bonds still join the silica to the hafnia.", "check_against_measurements": "At this dose the method failed its check. With La, Al and Y, mean shifts from the blank were 0.37 V off, where predicting no shift gives 0.29, though the three came out in the measured order. From the stack with no layer, which wasn't the check's zero, they were 0.20 V off. The measured values were interpolated or scaled from other doses, and the other elements and quantities are unchecked at this one. No measured shift was compared for Ge. No measured shift was compared for Lu.", "limits": "There is no silicon channel, gate metal or fixed charge, and the layer was put at the interface by hand. The potentials have no explicit long-range electrostatics. PET-MAD's energies favour large dipoles more than r²SCAN's do, so it probably exaggerates differences between layers. The slab's free faces can set its gap. The melt's height is fixed by an assumed volume for each oxide, which the added thickness mostly repeats.", "note": "This is one small glass. Its step scatters from glass to glass by 0.6 to 1.2 V, depending on the layer, so only the mean of many is a prediction. A state's shares are as the DFT code divides it among the atoms, and another division would give other shares.", "zero_of_the_shifts": "The blank only adds HfO₂ to HfO₂, which should shift nothing, yet its vacuum step lies 0.41 ± 0.05 V from that of the stack with no layer, for an unknown cause. So the zero of these shifts is unsure by about that much, and those from the blank were mostly more negative than the measured ones. This layer's mean shift is negative from the blank and positive from the stack with no layer, so the calculation doesn't show which way it moves a threshold.", "threshold_shift_of_all_cells_V": {"mean": -0.181, "standard_error": 0.082, "cells": 127, "mean_from_the_stack_with_no_layer": 0.219}, "r2SCAN": {"vacuum_step_hafnia_less_silica_eV": -1.384, "slab_gap_eV": 4.192, "highest_filled_state_shares": {"O": 0.95, "Si": 0.0, "Hf": 0.05, "Lu": 0.0, "Ge": 0.0}, "lowest_empty_state_shares": {"O": 0.63, "Si": 0.02, "Hf": 0.05, "Lu": 0.09, "Ge": 0.22}, "threshold_shift_V": 0.372, "largest_force_left_eV_per_angstrom": 0.543, "dopants": {"Ge": {"effective_coordination_number": 4.03, "oxygen_bond_angstrom": 1.77, "share_of_its_oxygens_on_Si": 0.27, "share_of_its_oxygens_on_Hf": 0.36}, "Lu": {"effective_coordination_number": 4.87, "oxygen_bond_angstrom": 2.202, "share_of_its_oxygens_on_Si": 0.46, "share_of_its_oxygens_on_Hf": 0.15}}, "Si_O_Si_bridges": 41, "oxygens_on_one_Si": 15, "O_O_bonds": 0}, "structure_from_the_learned_potentials": {"cell_angstrom": [10.5, 10.5, 30.0], "elements": "O O Si O O O O O O Si Si O Si Si Si O O O Si O O O Si O O O Si Si O O Si O O O Si O Si O O Si O O O O O Si O Si O Si Si O O Si Si Si O O O O O Si O O O O Si Si O O O O Hf O O Hf Hf O O Hf O O O Hf O O O O O O O O O Hf O O O Hf Hf O O Hf O Hf O O Hf O Hf O Hf O O O Hf O Hf Hf O O O O O Hf Hf O Hf Hf Hf Hf O O O O O O Hf O O O O Hf O O O O O Lu O Lu O Ge Lu Ge Ge O Ge O O Lu O Lu O O O O O Ge O Lu O Ge O O O O O", "tags": "011110111000001011111011111000010110111000100010011000110110111011010101211221211111222112112222112221111222212121111222221121121111112211222222111111111111111111111111111111111", "positions_angstrom": [[4.499, 5.243, 7.873], [1.944, 2.614, 9.616], [5.49, 10.072, 16.654], [8.53, 3.39, 13.897], [3.772, 9.063, 11.897], [5.368, 9.921, 7.703], [8.925, 6.492, 13.535], [8.133, 2.123, 11.187], [0.007, 6.45, 9.595], [0.792, 3.009, 8.524], [7.914, 2.068, 6.249], [8.447, 5.785, 8.383], [2.76, 0.124, 5.509], [0.438, 2.083, 5.739], [8.931, 6.746, 9.608], [2.792, 8.955, 5.096], [0.961, 5.504, 11.802], [8.778, 8.382, 9.52], [1.342, 6.272, 10.478], [8.156, 6.399, 11.026], [1.242, 9.38, 12.992], [0.823, 3.657, 5.354], [3.423, 8.351, 10.457], [5.913, 1.338, 9.659], [9.793, 0.225, 10.553], [3.888, 8.02, 14.864], [1.986, 2.349, 11.228], [3.788, 9.513, 7.897], [1.086, 4.467, 7.805], [6.609, 2.054, 5.244], [2.963, 7.455, 5.926], [2.508, 5.518, 9.625], [4.731, 3.863, 5.619], [5.705, 2.634, 11.732], [4.092, 5.677, 9.392], [4.02, 1.155, 5.09], [4.648, 3.862, 11.78], [1.947, 7.771, 10.676], [7.232, 10.177, 10.692], [8.201, 5.135, 6.926], [9.337, 1.757, 5.496], [6.716, 5.608, 6.357], [0.361, 2.454, 11.702], [8.079, 3.522, 6.953], [2.84, 0.066, 7.128], [6.01, 0.874, 8.119], [4.449, 7.211, 9.91], [5.057, 2.26, 5.777], [9.622, 5.495, 6.155], [9.645, 1.862, 10.691], [6.68, 1.252, 11.134], [3.342, 8.028, 7.404], [1.396, 0.926, 5.049], [5.08, 5.308, 6.344], [2.611, 10.088, 12.641], [0.994, 7.41, 17.098], [7.493, 1.018, 7.44], [9.893, 2.938, 16.804], [5.162, 4.584, 13.156], [1.676, 6.366, 5.943], [4.858, 4.723, 10.437], [8.018, 7.246, 12.468], [9.897, 2.773, 9.354], [4.261, 6.503, 5.546], [3.442, 9.605, 9.457], [2.322, 8.386, 17.241], [0.707, 5.04, 6.293], [8.681, 9.516, 10.7], [0.707, 1.94, 7.321], [3.079, 3.358, 11.887], [5.08, 1.998, 7.39], [6.45, 0.709, 12.744], [9.094, 4.675, 23.412], [5.596, 10.211, 21.31], [5.618, 7.454, 21.236], [3.842, 2.088, 24.518], [7.342, 2.089, 24.52], [2.086, 2.214, 21.15], [5.591, 6.037, 24.893], [2.232, 8.859, 19.457], [9.135, 2.211, 21.098], [3.928, 10.413, 16.594], [5.409, 3.69, 17.448], [9.222, 9.031, 19.081], [0.338, 8.811, 23.136], [9.095, 3.233, 24.942], [3.842, 8.811, 23.133], [7.397, 4.565, 19.44], [9.092, 4.963, 21.288], [3.846, 6.089, 22.934], [3.504, 10.378, 13.965], [0.568, 10.184, 19.085], [7.336, 8.81, 23.135], [9.087, 9.923, 23.419], [7.34, 6.091, 22.934], [9.088, 0.789, 24.892], [2.074, 4.937, 21.288], [0.248, 6.308, 20.754], [5.59, 9.927, 23.422], [7.346, 3.56, 23.126], [2.091, 3.23, 24.936], [0.412, 0.973, 20.811], [5.534, 4.921, 21.219], [5.433, 3.688, 19.446], [1.919, 7.459, 20.912], [0.342, 6.091, 22.933], [5.595, 4.677, 23.411], [5.591, 0.792, 24.899], [0.339, 7.334, 24.522], [9.251, 10.165, 21.134], [3.84, 7.335, 24.522], [7.354, 9.775, 19.52], [9.086, 8.479, 24.947], [6.055, 0.724, 17.632], [9.181, 3.578, 19.659], [3.878, 10.113, 19.393], [7.279, 6.161, 20.778], [0.34, 2.088, 24.516], [2.09, 6.035, 24.889], [3.844, 3.559, 23.124], [2.09, 0.788, 24.889], [0.338, 0.84, 22.933], [6.545, 6.978, 19.034], [7.421, 0.898, 20.807], [7.337, 7.335, 24.523], [1.383, 5.83, 17.085], [2.101, 3.609, 19.689], [2.09, 9.922, 23.417], [5.502, 8.796, 19.729], [3.811, 6.281, 20.849], [3.851, 7.618, 19.36], [7.522, 2.096, 15.886], [0.455, 7.632, 18.689], [2.082, 10.16, 21.219], [3.848, 0.84, 22.935], [2.09, 8.478, 24.945], [3.886, 1.056, 20.806], [5.761, 2.142, 20.757], [7.338, 0.841, 22.936], [0.342, 3.56, 23.122], [5.587, 8.482, 24.951], [2.094, 4.674, 23.411], [9.091, 6.037, 24.891], [5.593, 3.235, 24.937], [0.45, 2.296, 19.165], [6.447, 6.336, 16.059], [0.162, 7.834, 15.817], [10.318, 9.404, 14.454], [6.484, 7.511, 13.019], [10.054, 4.813, 13.121], [6.28, 9.885, 15.289], [1.811, 4.593, 15.972], [6.373, 2.574, 13.874], [4.156, 3.336, 16.336], [9.176, 2.513, 15.262], [3.741, 4.893, 19.367], [2.946, 9.367, 15.605], [9.07, 0.18, 17.538], [0.32, 4.822, 19.401], [5.067, 6.282, 14.54], [2.388, 3.142, 16.939], [5.499, 9.456, 13.416], [3.55, 4.909, 15.559], [8.475, 8.023, 17.511], [0.756, 4.244, 14.695], [3.734, 2.402, 19.283], [2.459, 0.86, 11.645], [6.902, 7.349, 17.344], [1.419, 10.236, 15.683], [0.53, 1.122, 17.159], [9.007, 7.412, 20.446], [7.689, 1.259, 17.431], [7.807, 2.087, 18.972], [8.79, 8.728, 12.178], [4.69, 2.364, 15.056], [9.889, 0.965, 14.936], [5.673, 8.681, 17.517]]}, "structure_after_r2SCAN": {"cell_angstrom": [10.5, 10.5, 30.0], "elements": "O O Si O O O O O O Si Si O Si Si Si O O O Si O O O Si O O O Si Si O O Si O O O Si O Si O O Si O O O O O Si O Si O Si Si O O Si Si Si O O O O O Si O O O O Si Si O O O O Hf O O Hf Hf O O Hf O O O Hf O O O O O O O O O Hf O O O Hf Hf O O Hf O Hf O O Hf O Hf O Hf O O O Hf O Hf Hf O O O O O Hf Hf O Hf Hf Hf Hf O O O O O O Hf O O O O Hf O O O O O Lu O Lu O Ge Lu Ge Ge O Ge O O Lu O Lu O O O O O Ge O Lu O Ge O O O O O", "tags": "011110111000001011111011111000010110111000100010011000110110111011010101211221211111222112112222112221111222212121111222221121121111112211222222111111111111111111111111111111111", "positions_angstrom": [[4.499, 5.243, 7.873], [2.004, 2.508, 9.546], [6.01, 9.515, 16.326], [9.145, 3.565, 14.036], [3.737, 8.84, 11.845], [5.368, 9.921, 7.703], [9.195, 7.004, 13.616], [8.376, 1.933, 11.33], [0.077, 5.963, 9.767], [0.792, 3.009, 8.524], [7.914, 2.068, 6.249], [8.447, 5.785, 8.383], [2.76, 0.124, 5.509], [0.438, 2.083, 5.739], [9.112, 6.607, 9.614], [2.792, 8.955, 5.096], [1.202, 5.649, 12.136], [9.218, 8.241, 9.414], [1.442, 6.101, 10.616], [8.352, 6.408, 11.061], [1.245, 9.182, 12.937], [0.823, 3.657, 5.354], [3.402, 8.227, 10.368], [5.906, 1.268, 9.657], [10.098, 0.197, 10.381], [4.241, 7.66, 14.513], [2.175, 2.186, 11.152], [3.788, 9.513, 7.897], [1.086, 4.467, 7.805], [6.609, 2.054, 5.244], [2.963, 7.455, 5.926], [2.614, 5.262, 9.853], [4.731, 3.863, 5.619], [6.03, 2.477, 11.638], [4.16, 5.527, 9.431], [4.02, 1.155, 5.09], [4.929, 3.649, 11.662], [1.898, 7.672, 10.446], [7.572, 10.201, 10.171], [8.201, 5.135, 6.926], [9.337, 1.757, 5.496], [6.716, 5.608, 6.357], [0.605, 2.319, 11.679], [8.079, 3.522, 6.953], [2.84, 0.066, 7.128], [6.01, 0.874, 8.119], [4.453, 7.084, 9.9], [5.057, 2.26, 5.777], [9.622, 5.495, 6.155], [9.879, 1.804, 10.707], [6.905, 1.072, 10.957], [3.342, 8.028, 7.404], [1.396, 0.926, 5.049], [5.08, 5.308, 6.344], [2.628, 9.892, 12.604], [1.673, 6.687, 16.752], [7.493, 1.018, 7.44], [10.244, 2.604, 16.949], [5.527, 4.407, 12.971], [1.676, 6.366, 5.943], [5.078, 4.564, 10.336], [8.233, 7.389, 12.371], [9.937, 2.804, 9.406], [4.261, 6.503, 5.546], [3.474, 9.547, 9.46], [2.971, 7.688, 16.888], [0.707, 5.04, 6.293], [8.981, 9.496, 10.436], [0.707, 1.94, 7.321], [3.364, 3.13, 11.767], [5.08, 1.998, 7.39], [6.681, 0.39, 12.452], [9.821, 3.96, 23.014], [6.308, 9.509, 20.923], [6.346, 6.753, 20.819], [4.57, 1.374, 24.119], [8.07, 1.375, 24.121], [2.826, 1.517, 20.792], [6.319, 5.323, 24.494], [2.916, 8.196, 19.096], [9.842, 1.522, 20.548], [4.433, 9.858, 16.345], [6.144, 3.068, 17.081], [9.907, 8.398, 18.726], [1.066, 8.097, 22.738], [9.822, 2.518, 24.543], [4.569, 8.096, 22.735], [8.127, 3.986, 18.991], [9.799, 4.272, 20.875], [4.574, 5.375, 22.536], [3.547, 10.084, 13.94], [1.201, 9.529, 18.738], [8.064, 8.095, 22.736], [9.814, 9.209, 23.021], [8.068, 5.376, 22.536], [9.815, 0.075, 24.494], [2.825, 4.251, 20.909], [0.936, 5.592, 20.392], [6.317, 9.213, 23.024], [8.074, 2.846, 22.728], [2.819, 2.516, 24.537], [1.116, 0.312, 20.434], [6.288, 4.225, 20.82], [6.231, 2.971, 19.092], [2.6, 6.758, 20.481], [1.07, 5.377, 22.534], [6.322, 3.963, 23.012], [6.318, 0.078, 24.5], [1.066, 6.62, 24.124], [9.944, 9.477, 20.765], [4.568, 6.621, 24.124], [8.044, 9.165, 19.106], [9.814, 7.764, 24.548], [6.661, 0.165, 17.234], [9.892, 2.931, 19.07], [4.568, 9.438, 19.023], [8.019, 5.503, 20.365], [1.068, 1.373, 24.118], [2.818, 5.321, 24.49], [4.572, 2.845, 22.726], [2.818, 0.074, 24.491], [1.066, 0.126, 22.535], [7.38, 6.447, 18.607], [8.132, 0.251, 20.413], [8.064, 6.62, 24.125], [2.163, 5.164, 16.936], [2.864, 2.926, 19.329], [2.818, 9.208, 23.019], [6.207, 8.133, 19.35], [4.538, 5.585, 20.441], [4.551, 6.959, 18.988], [8.239, 1.6, 15.458], [1.047, 7.004, 18.254], [2.781, 9.454, 20.835], [4.576, 0.126, 22.537], [2.818, 7.764, 24.547], [4.607, 0.378, 20.433], [6.46, 1.461, 20.475], [8.065, 0.126, 22.538], [1.07, 2.846, 22.724], [6.315, 7.767, 24.553], [2.822, 3.96, 23.012], [9.818, 5.323, 24.492], [6.32, 2.52, 24.539], [1.251, 1.64, 18.82], [7.136, 5.818, 15.646], [0.878, 6.825, 15.336], [10.495, 8.898, 14.523], [6.674, 7.401, 12.847], [10.548, 5.329, 13.786], [6.754, 9.375, 14.934], [2.516, 3.945, 15.794], [7.088, 2.348, 13.558], [4.873, 2.732, 16.004], [9.908, 2.444, 15.168], [4.512, 4.205, 18.983], [3.328, 8.875, 15.407], [9.684, -0.33, 17.109], [1.073, 4.155, 19.035], [5.543, 6.005, 14.316], [3.097, 2.455, 16.65], [5.589, 9.268, 13.199], [4.192, 4.327, 15.328], [9.174, 7.597, 16.948], [1.194, 3.683, 14.742], [4.501, 1.724, 18.928], [2.587, 0.682, 11.627], [7.607, 6.854, 16.904], [1.678, 9.432, 15.718], [1.129, 0.686, 16.852], [9.734, 6.759, 20.063], [8.281, 0.742, 16.997], [8.286, 1.515, 18.588], [8.864, 8.845, 11.956], [5.394, 1.851, 14.656], [10.797, 0.966, 14.849], [6.282, 8.1, 17.134]]}, "run_times": ["melt and quench of 2 cells with the learned potential PET-MAD, 64 runs (177 atoms): 4,263 to 6,006 s each on 4 vCPUs (AMD EPYC).", "r²SCAN relaxation, 127 runs (177 atoms): 154 to 1,325 s each on 16 vCPUs (AMD EPYC, Intel Xeon).", "HSE06 single point, 4 runs (177 atoms): 616 to 988 s each on 16 vCPUs (AMD EPYC, Intel Xeon).", "r²SCAN relaxation (177 atoms): 655 s on 16 vCPUs (Intel Xeon)."]}